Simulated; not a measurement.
{"formula": "MnCoP6", "space_group": "C2/m", "property": "plasma frequency and Fermi velocity", "method": {"name": "r²SCAN", "program": "The DFT code and BoltzTraP2 26.3.1", "known_error": "In our tests on 28 metals, its plasma frequencies missed the measured ones by 13% in the median and were mostly too high, most of all in the magnets Fe and FeSn, at 1.7 and 2.6 times the measured."}, "notes": ["BoltzTraP2 interpolated the bands from 622 irreducible k-points. The sums over the Fermi surface are at 300 K, without spin–orbit coupling. The plasma frequency is Drude's, unscreened. All electrons are taken to have one mean free path λ, which isn't calculated. Correlations that make electrons heavier are left out.", "These are the figures of the magnetic order that is given, and can change much with that order.", "The remaining notes are on the crystal's structure and ground state.", "r²SCAN puts the magnetic metals Cr, Fe and Co too low in energy beside many of their compounds, so one that has been made can seem unstable, most of all where that element is among its competing phases.", "r²SCAN can give a metal moments that are too large, or that the real one lacks, and can choose the wrong order."], "values": {"plasma_frequency_eV": 2.06, "rms_fermi_velocity_1e5_m_per_s": 2.83, "resistivity_times_mean_free_path_1e-16_ohm_m2": 37.4, "lowest_plasma_frequency_eV": 1.88, "highest_plasma_frequency_eV": 2.2, "resistivity_times_mean_free_path_along_best_axis_1e-16_ohm_m2": 31.3, "resistivity_times_mean_free_path_along_worst_axis_1e-16_ohm_m2": 46.4, "spin_polarisation_of_current_percent": -64}, "structure": {"cell": {"a": 10.991, "b": 7.777, "c": 7.865, "beta": 134.49}, "sites": [["Mn", "4e", 0.25, 0.25, 0], ["Co", "4f", 0.25, 0.25, 0.5], ["P", "4i", 0.1429, 0, 0.7824], ["P", "4i", 0.1529, 0, 0.5081], ["P", "8j", 0.0067, 0.357, 0.3592], ["P", "8j", 0.1427, 0.1499, 0.1493]], "relaxed_in": "r²SCAN", "starting_structure": "a calculated one from the Alexandria database"}, "ground_state": {"method": "r²SCAN", "program": "dft", "energy_above_hull_meV_per_atom": 63, "magnetic_order": "ferromagnetic"}, "notes_on_the_results": {"notes": ["The plasma frequency is 2.20 eV at 3° from the normal to the ab plane, 2.08 along b and 1.88 at 3° from a, with a root mean square of 2.06.", "The resistivity times λ is 31.3 × 10⁻¹⁶ Ω m² at 6° from the normal to the ab plane, 37.5 along b and 46.4 at 6° from a, with a harmonic mean of 37.4.", "The mean plasma frequency is 0.87 eV for the majority spin and 1.86 eV for the minority spin, which add in squares. In these sums the two spins have 0.01 and 0.29 states per eV and atom, with root-mean-square velocities of 6.62 and 2.60 × 10⁵ m/s. With one relaxation time, the current's spin polarisation is 64%, in favour of the minority spin."]}, "run_times": {"this_property": ["r²SCAN single point with band energies, 6 runs (16 atoms, 480 k-points, spin-polarised): from 40 s to 94 s (both of those: bands at 311 k-points) on 16 vCPUs, summing to 7.4 min.", "BoltzTraP2, band interpolation and Boltzmann transport, 3 runs (16 atoms, 8 bands): from 4 s (86 irreducible k-points) to 5 s (622 irreducible k-points) on 4 vCPUs (AMD EPYC), summing to 14 s.", "Together these used 2.0 vCPU-hours."]}}